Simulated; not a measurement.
{"formula": "Ca2Mg5Si8O22(OH)2", "space_group": "C2/m", "property": "effective masses", "method": {"name": "r²SCAN without spin–orbit coupling or phonons, as the bare bands' conductivity masses, averaged over each edge's carriers at 300 K", "program": "The DFT code and BoltzTraP2 26.3.1", "known_error": "We have no test on bands as narrow as its holes', whose masses depend strongly on the functional, and whose real carriers often hop as small polarons, while in our tests the electrons' masses of 12 semiconductors were 8% off HSE06's."}, "notes": ["A carrier's mass is the harmonic mean over directions.", "The distance to the next band is the least at one k-point, among the states within 0.1 eV of the edge.", "Values are capped at 50 mₑ. A heavier mass is only rough, and the interpolation's noise can make it far too light.", "Coordinates of k are in the reciprocal axes of the conventional cell.", "The remaining notes are on the crystal's structure and ground state.", "The gap in r²SCAN is typically 20 to 30% too narrow, by our tests."], "values": {"electron_mass_mₑ": 0.49, "electron_masses_by_direction_mₑ": {"at 3° from the normal to the ab plane": 0.46, "along b": 0.49, "at 3° from a": 0.53}, "electron_density_of_states_mass_mₑ": 0.49, "effective_density_of_conduction_states_at_300_K_per_cm3": 8.6e+18, "conduction_bottom_at": "Γ", "distance_to_the_next_conduction_band_eV": 1.44, "hole_mass_mₑ": 5.0, "hole_masses_by_direction_mₑ": {"at 28° from the normal to the ab plane": 2.0, "at 3° from [10−1]": 12, "along b": "over 50"}, "hole_density_of_states_mass_mₑ": 7.3, "effective_density_of_valence_states_at_300_K_per_cm3": 5e+20, "valence_top_at": "zone-boundary point k = (0, 1, 0)", "distance_to_the_next_valence_band_eV": 0.02}, "structure": {"cell": {"a": 9.849, "b": 18.033, "c": 5.28, "beta": 104.69}, "sites": [["Ca", "4g", 0, 0.2779, 0], ["Mg", "2c", 0, 0, 0.5], ["Mg", "4g", 0, 0.0878, 0], ["Mg", "4h", 0, 0.1764, 0.5], ["H", "4i", 0.2108, 0, 0.2658], ["Si", "8j", 0.212, 0.3285, 0.6962], ["Si", "8j", 0.2203, 0.4158, 0.2039], ["O", "4i", 0.1101, 0, 0.2154], ["O", "4i", 0.3368, 0, 0.7901], ["O", "8j", 0.1114, 0.0861, 0.7175], ["O", "8j", 0.1184, 0.1715, 0.2239], ["O", "8j", 0.1345, 0.2517, 0.7083], ["O", "8j", 0.154, 0.3653, 0.4004], ["O", "8j", 0.1566, 0.3815, 0.9109]], "relaxed_in": "r²SCAN", "starting_structure": "a measured one from the Crystallography Open Database"}, "ground_state": {"method": "r²SCAN", "program": "dft", "energy_above_hull_meV_per_atom": 0, "magnetic_order": "none"}, "notes_on_the_results": {"notes": ["The valence band comes within 0.02 eV of its top at Γ too.", "Holes, whose edge lies at the zone-boundary point k = (0, 1, 0): 1.97 mₑ at 28° from the normal to the ab plane, 11.5 at 3° from [10−1] and 110 along b, with a harmonic mean of 4.96. Their band comes within 0.02 eV of that edge at Γ, where the gap counts as direct. Their density-of-states mass, with all bands and valleys, is 7.30 mₑ. At the edge's own wavevector, the next band lies 0.15 eV lower. Among the states within 0.1 eV of the edge, that vertical distance falls to about 0.02 eV."]}, "run_times": {"this_property": ["r²SCAN single point with band energies, 5 runs (41 atoms, 24 k-points): from 19 s (bands at 52 k-points) to 95 s (bands at 320 k-points) on 16 vCPUs (AMD EPYC), summing to 4.5 min.", "r²SCAN single point with band energies (41 atoms, 24 k-points, bands at 1 k-point): 17 s on 4 vCPUs (AMD EPYC).", "BoltzTraP2, band interpolation and Boltzmann transport (41 atoms, 7 bands, 546 irreducible k-points): 6 s on 4 vCPUs (AMD EPYC).", "Together these used 73 vCPU-minutes."]}}